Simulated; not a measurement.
{"formula": "LaAu2In", "space_group": "Fm-3m", "property": "optical response and colour of a metal", "method": {"name": "r²SCAN", "program": "dft", "known_error": "In our tests on 21 metals, its reflectance near 633 nm missed the measured one by 4 percentage points in the median, but by 19 to 28 in copper, TiN and AuAl₂, and in an earlier test by 38 in VN."}, "notes": ["The spectrum is that of independent particles, without local fields or spin–orbit coupling. The free electrons' damping isn't calculated, but taken as 0.1 eV. The transitions between bands are smeared by 0.1 eV, and their lifetimes, which would smooth peaks and dips, are left out.", "A reflectance is a flat surface's at normal incidence, and the colour is that of its mirror reflection in daylight. They and ε are means over polarisations. The film is free-standing and has that mean ε, and the sunlight is AM1.5G. The sphere is far smaller than the wavelength, and a value for a range is a mean over photon energy. The dip is the lowest clear local minimum from 390 to 750 nm, and its place is only rough.", "r²SCAN puts the filled d bands of Au too high, so any transitions from them begin too low, in a true metal by some tenths of an eV. r²SCAN misplaces the f levels of La, so the transitions from or to them are unreliable.", "The lowest plasmon is taken as the first energy at which ε₁ rises through zero with an ε₂ under 2, or under 5 if that zero is sharp. The strongest peak of energy loss can lie far higher. Over 8 eV ε₁ often grazes zero, so the plasmon can be many eV wide, and another zero could have counted. Its energy hasn't been tested against measurement."], "structure": {"cell": {"a": 7.201}, "sites": [["La", "4a", 0, 0, 0], ["Au", "8c", 0.25, 0.25, 0.25], ["In", "4b", 0.5, 0.5, 0.5]], "relaxed_in": "r²SCAN", "starting_structure": "a calculated one from the Open Quantum Materials Database"}, "values": {"unscreened_plasma_energy_of_free_electrons_eV": 5.76, "lowest_plasmon_eV": 12.06, "interband_onset_eV": null, "reflectance_percent": {"450 nm": 31, "550 nm": 63, "633 nm": 74, "650 nm": 74}, "permittivity_at_633_nm": {"ε1": -11, "ε2": 8.1}, "dip_in_reflectance": {"wavelength_nm": 450, "reflectance_percent": 31}, "interband_ε2": {"0.5 eV": 81, "0.75 eV": 59, "1 eV": 42, "1.25 eV": 28, "1.5 eV": 10, "2 eV": 7.1, "3 eV": 8.2, "5 eV": 6.3}, "plasmonic_quality_−ε1/ε2_at_633_nm": 1.4, "colour_CIELAB": {"L*": 83, "a*": 3, "b*": 31, "C*": 31}, "sunlight_absorbed_by_an_opaque_piece_percent": 30, "daylight_through_a_10_nm_film_percent": 51, "absorption_of_a_small_sphere_in_water_um2_per_um3": {"400 to 700 nm": 30, "700 to 1350 nm": 3.1}, "mean_interband_ε2_from_800_to_2500_nm": 42}, "ground_state": {"method": "r²SCAN", "program": "dft", "energy_above_hull_meV_per_atom": 21, "magnetic_order": "none"}, "notes_on_the_results": {"notes": ["The mean ε₁ first rises through zero at 2.65 eV, but with an ε₂ of 5.7 that is too damped to count as a plasmon. The lowest zero that is sharp, or has little loss, is the plasmon at 12.06 eV.", "Up to 8 eV, the mean ε₂ of the transitions between bands has local peaks of 10 at 3.4 eV and 5.8 at 7.3 eV. It is already over 1 at 0.3 eV, the lowest energy that is looked at, so no onset is given. A clear window, in which it stays under 1 just above the plasmon, is looked for only where the plasmon lies under 5 eV.", "Between 0.5 and 5 eV, a small sphere of it in water absorbs with its most prominent peak at 2.41 eV, where its cross-section for each volume is 51 μm² per μm³ and ε is −3.3 + 5.0i. By 5 eV that cross-section has risen further, to 73. The sphere's plasmon needs ε₁ near −3.5 and a small ε₂.", "The remaining notes are on the crystal's structure and ground state.", "Another structure of this formula, one from OQMD in space group P6_3/mmc, lies 9 meV per atom below the crystal."]}, "run_times": {"this_property": ["r²SCAN single point with independent-particle optics (4 atoms, 9×9×9 k-mesh, 71 bands, k·p interpolation between the k-points): 21 s on 4 vCPUs (Intel Xeon)."]}}